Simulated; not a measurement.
{"formula": "Hf6GaBi2", "space_group": "P-62m", "property": "electron–phonon coupling and superconductivity", "method": {"name": "Harmonic phonons and their coupling to the electrons by linear response in r²SCAN, without spin–orbit coupling, and then the isotropic Eliashberg equations, with an assumed μ* of 0.13, the conventional value (arXiv:cond-mat/9604124), which we take at the phonons' root mean square energy", "program": "dft", "known_error": "In our tests on 39 superconductors it gave 0.3 to 5.5 times the measured transition temperature, and typically 1.3 times, on 20 its λ was typically 1.5 times the value inferred from experiment, and a few metals that hardly superconduct, or don't, got transitions of up to 12 K."}, "notes": ["The mesh of phonons stands for a supercell 12 Å wide. The electrons' smearing of 0.4 eV, with which the phonons were calculated, can hide a weak charge-density wave. For the sums over the Fermi surface, the phonons and their coupling were interpolated onto a much denser mesh.", "With an eighth of the points on the mesh for the Fermi surface, λ comes out within 1%. The full mesh's density of states is within 3% of the converged one. The phonons' own mesh wasn't refined. At q = (0, 0, 0.5) and q = (0.5, 0, 0.5) in the reciprocal axes of the cell that is given, where a distortion would double the primitive cell, the phonons are merely interpolated, so an instability there could be missed.", "Spin–orbit coupling is left out, which may matter with Bi.", "A transition temperature of zero means that none was found down to 0.1 K."], "structure": {"cell": {"a": 7.591, "c": 3.959}, "sites": [["Hf", "3f", 0.3902, 0, 0], ["Hf", "3g", 0.7631, 0, 0.5], ["Ga", "1a", 0, 0, 0], ["Bi", "2d", "1/3", "2/3", 0.5]], "relaxed_in": "r²SCAN", "starting_structure": "a calculated one from the Open Quantum Materials Database"}, "values": {"electron_phonon_coupling_lambda": 0.17, "lambda_by_the_element_that_moves": {"Hf": 0.12, "Ga": 0.01, "Bi": 0.04}, "three_lowest_branches_share_of_lambda_percent": 22, "most_strongly_coupled_share_of_the_zone_that_gives_half_of_lambda_percent": 24, "superconducting_temperature_K": 0.0, "superconducting_temperature_at_other_mu_star_K": {"0.10": 0, "0.16": 0}, "superconducting_temperature_anisotropic_K": 0.0, "sommerfeld_coefficient_with_phonon_enhancement_mJ_per_K2_per_mol_of_formula_units": 7.7, "states_of_both_spins_at_fermi_level_per_eV_per_atom": 0.31, "plasma_energy_eV": 1.8, "root_mean_square_fermi_speed_1e6_m_per_s": 0.3, "coupling_weighted_logarithmic_mean_phonon_energy_meV": 12, "coupling_weighted_root_mean_square_phonon_energy_meV": 14, "lambda_times_mean_square_phonon_energy_meV2": 35, "phonon_energy_below_which_half_of_lambda_lies_meV": 13, "highest_phonon_energy_meV": 36}, "ground_state": {"method": "r²SCAN", "program": "dft", "energy_above_hull_meV_per_atom": 0, "magnetic_order": "none"}, "run_times": {"this_property": ["r²SCAN single point, 2 runs (9 atoms): 11 s (54 k-points) and 60 s (637 k-points) on 4 vCPUs (Intel Xeon).", "r²SCAN relaxation (9 atoms, 250 k-points, 2 steps): 23 s on 4 vCPUs (Intel Xeon).", "r²SCAN DFPT electron–phonon coupling with its ground state, Boltzmann resistivity and Eliashberg equations (9 atoms, 324 k-points, 12-point q-mesh, 6,144-point fine k- and q-mesh): 19 min on 60 vCPUs (Intel Xeon).", "Together these used 19 vCPU-hours."]}}